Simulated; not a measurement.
{"formula": "CaCN2", "space_group": "R-3m", "property": "point defect", "of": {"defect": "Si on N's site"}, "method": {"name": "HSE06 supercell at one k-point, with the atoms held where r²SCAN left them after a search in PBEsol, and corrected for its size", "program": "VASP 6.6.1, with our DFT code for the band gap and the permittivities, and pydefect 0.10.1 for the correction", "known_error": "Only two deep acceptors' levels were checked, which were 0.06 and 0.13 eV deeper than measured; it binds localised holes less deeply than our study in r²SCAN, by up to 2 eV in the widest gaps."}, "notes": ["Charges from +3 to −1 were calculated, in a supercell of 64 atoms whose images lie 9.8 Å apart. There, at one mean-value k-point, away from Γ, VASP relaxed 13 defect structures with PBEsol, and then, with r²SCAN, the best at each charge that the defect held. A relaxation stops, often at its first step in the second functional, once it is predicted to gain under 4 meV more in the first or 8 meV in the second, and that gain is counted. One that runs out of steps may have up to 50 meV left. The size correction (after Kumagai and Oba) uses a static permittivity of 6.1 to 10.3 by axis.", "VASP then ran HSE06 on six of the defect's structures and on the perfect cell, with the atoms held. Those are the states that were stable in r²SCAN or might become so, and the hybrid hasn't tested any other charge. The valence-band top is the perfect cell's highest level, moved by r²SCAN's step from its k-point to the true top, and the gap of 4.8 eV is HSE06's by our DFT code.", "The remaining notes are on the crystal's structure and ground state.", "The gap in r²SCAN is typically 20 to 30% too narrow, by our tests."], "caution": "Some of these results are doubtful; see the notes after them.", "values": {"host_band_gap_eV": 4.82, "stable_charges": [3, 1, 0, -1], "further_charges_may_be_stable": true, "transition_levels": [{"charges": "+3/+1", "above_valence_band_eV": 1.63, "below_conduction_band_eV": 3.19}, {"charges": "+1/0", "above_valence_band_eV": 2.09, "below_conduction_band_eV": 2.73}, {"charges": "0/-1", "above_valence_band_eV": 2.69, "below_conduction_band_eV": 2.13}]}, "structure": {"cell": {"a": 3.683, "c": 14.795}, "sites": [["Ca", "3a", 0, 0, 0], ["C", "3b", 0, 0, 0.5], ["N", "6c", 0, 0, 0.417]], "relaxed_in": "r²SCAN", "starting_structure": "a measured one from the Crystallography Open Database"}, "ground_state": {"method": "r²SCAN", "program": "our DFT code", "energy_above_hull_meV_per_atom": 0, "magnetic_order": "none"}, "notes_on_the_results": {"notes": ["As the Fermi level rises through the gap, the defect's charge goes from +3 to +1, then 0, then −1. (+3/+1) lies 1.63 eV above the valence-band top and 3.19 eV below the conduction-band bottom. It takes more than one electron at once (negative U), and there the charge +2 lies 0.13 eV higher. (+1/0) lies 2.09 eV above the valence-band top and 2.73 eV below the conduction-band bottom. (0/−1) lies 2.69 eV above the valence-band top and 2.13 eV below the conduction-band bottom.", "Counting from the valence-band top, the study from r²SCAN's energies, in the same gap, has (+3/+1) at 1.47 eV; (+1/0) unsettled at 1.58 eV; (0/−1) at 2.94 eV. That study's energy at a charge of 0 isn't plain r²SCAN's, whose self-interaction tends to spread a carrier. The trapped hole's energy is taken from its orbital, as calculated in the same structure without that carrier.", "At a charge of −1, it has 1 C at 1.68 Å, where N had 1 C at 1.23 Å, and lies 0.4 Å off the site, and one N atom has moved 0.9 Å away from the defect's site. At a charge of 0, with one unpaired electron and 77% of the atoms' spin on one Si and one N, it has 1 C at 1.70 Å, where N had 1 C at 1.23 Å, and lies 0.3 Å off the site, and one C atom has moved 0.8 Å away from the defect's site. At a charge of +1, it has 1 C at 1.76 Å and 1 N at 1.89 Å, where N had 1 C at 1.23 Å, and lies 1.1 Å off the site, and one N atom has moved 0.8 Å towards the defect's site. At a charge of +3, it has 2 N at 1.80 Å and 1 C at 1.86 Å, where N had 1 C at 1.23 Å, and lies 1.5 Å off the site, and one C atom has moved 0.8 Å away from the defect's site.", "At a charge of +3, HSE06 leaves a force of 0.9 eV/Å, net of any in the perfect cell, on an atom, so that state might gain up to some tenths of an eV by relaxing. With self-interaction taken out, the study in r²SCAN traps a hole 2.94 eV from the valence-band top, at a charge of 0. Methods can differ by half an eV or more on such a carrier, even on one structure.", "No charge more positive than +3 was calculated, though it may reach one, so a level may be missing. Only the nearest neighbours are listed, so longer bonds may be left out.", "HSE06 often makes so wide a gap too narrow, by a few tenths of an eV or, in the widest, by over 2 eV, so levels may lie further from one edge or both than is given, and one just inside the true gap may be missed."]}, "run_times": {"this_property": ["Our DFT code, r²SCAN single point (4 atoms, 196 k-points): 3 s on 4 vCPUs (AMD EPYC).", "Our DFT code, HSE06 single point with band energies (4 atoms, 108 k-points, bands at 3 k-points): 8 s on 16 vCPUs (AMD EPYC).", "Our DFT code, r²SCAN single point with band energies (4 atoms, 320 k-points, bands at 4 k-points): 5 s on 4 vCPUs (AMD EPYC).", "Our DFT code, r²SCAN DFPT Γ-point phonons, permittivity and Born charges with their ground state (4 atoms, 196 k-points, further k-points of its own for the field's response): 13 s on 4 vCPUs (AMD EPYC).", "pydefect, finite-size charge corrections, 24 runs: 2 to 4 s each on 4 vCPUs (AMD EPYC), summing to 69 s.", "Its runs, timed or not, include those on the perfect crystal, and the semilocal search for the defect's structures."]}}